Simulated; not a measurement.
{"formula": "Sr2RhH5", "space_group": "I4mm", "property": "effective masses", "method": {"name": "r²SCAN without spin–orbit coupling or phonons, as the bare bands' conductivity masses, averaged over each edge's carriers at 300 K", "program": "The DFT code and BoltzTraP2 26.3.1", "known_error": "We have no test on the edges of a gap that may lie between d levels, whose masses depend strongly on the functional."}, "notes": ["A carrier's mass is the harmonic mean over directions.", "The distance to the next band is the least at one k-point, among the states within 0.1 eV of the edge.", "Coordinates of k are in the reciprocal axes of the conventional cell."], "caution": "Some of these results are doubtful; see the notes after them.", "values": {"electron_mass_mₑ": 0.74, "electron_masses_by_direction_mₑ": {"in the ab plane": 0.83, "along c": 0.61}, "electron_density_of_states_mass_mₑ": 0.81, "effective_density_of_conduction_states_at_300_K_per_cm3": 1.8e+19, "conduction_bottom_at": "zone-boundary point k = (0, 0, 1)", "distance_to_the_next_conduction_band_eV": 1.51, "hole_mass_mₑ": 1.7, "hole_masses_by_direction_mₑ": {"in the ab plane": 1.7, "along c": 1.7}, "hole_density_of_states_mass_mₑ": 3.7, "effective_density_of_valence_states_at_300_K_per_cm3": 1.8e+20, "valence_top_at": "near k = (0.43, 0.43, 0)", "distance_to_the_next_valence_band_eV": 2.06}, "structure": {"cell": {"a": 5.332, "c": 7.748}, "sites": [["Sr", "4b", 0, 0.5, 0], ["Rh", "2a", 0, 0, 0.2418], ["H", "2a", 0, 0, 0.0095], ["H", "8c", 0.2216, 0.2216, 0.2552]], "relaxed_in": "r²SCAN", "starting_structure": "a calculated one from the Materials Project"}, "ground_state": {"method": "r²SCAN", "program": "dft", "energy_above_hull_meV_per_atom": 0, "magnetic_order": "none"}, "notes_on_the_results": {"notes": ["HSE06 puts the valence top at zone-boundary point k = (0.5, 0.5, 0), so the holes' masses may differ from these.", "The remaining notes are on the crystal's structure and ground state.", "At its size, the gap in r²SCAN is typically 20 to 40% too narrow, by our tests, and can be under half the real one."]}, "run_times": {"this_property": ["r²SCAN single point with band energies, 4 runs (8 atoms, 200 k-points): from 14 s (bands at 59 k-points) to 36 s (bands at 243 k-points) on 4 vCPUs (Intel Xeon), summing to 84 s.", "r²SCAN single point with band energies, 2 runs (8 atoms, 200 k-points, bands at 320 k-points): 7 to 12 s each on 16 vCPUs (Intel Xeon).", "BoltzTraP2, band interpolation and Boltzmann transport (8 atoms, 2 bands, 483 irreducible k-points): 7 s on 4 vCPUs (AMD EPYC).", "Together these used 11 vCPU-minutes."]}}